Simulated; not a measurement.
{"formula": "InBr", "space_group": "Cmcm", "property": "relaxed structure and ground state", "method": {"name": "revPBE", "program": "dft", "in_general": "The crystal is relaxed with density functional theory in a plane-wave PAW code, using revPBE, a GGA functional, with spin. DFT starts from a learned potential's guess (PET-MAD or PET-OMat) where that lies near the starting structure, and from the starting structure too where the guess goes far. A few collinear magnetic orders are tried wherever a moment survives, and the relaxation keeps the starting symmetry unless such an order lowers it. All this is at 0 K, for perfectly ordered crystals, without zero-point energy, spin–orbit coupling, a Hubbard U or long-range dispersion forces."}, "caution": "Some of these results are doubtful; see the notes after them.", "values": {"volume_Å3_per_atom": 54.87, "density_g_per_cm3": 2.95, "formation_energy_eV_per_atom": -0.706, "band_gap_eV": 2.57, "least_direct_gap_eV": 2.59, "magnetic_order": "none"}, "structure": {"cell": {"a": 4.819, "b": 18.876, "c": 4.826}, "sites": [["In", "4c", 0, 0.1613, 0.25], ["Br", "4c", 0, 0.3224, 0.25]], "relaxed_in": "revPBE", "starting_structure": "a measured one from the Crystallography Open Database", "before_relaxation": {"space_group": "Cmcm", "cell": {"a": 4.46, "b": 12.39, "c": 4.73}, "sites": [["In", "4c", 0, 0.114, 0.25], ["Br", "4c", 0, 0.34, 0.25]]}}, "measured": ["The calculation began from the structure of COD 9008982 (Wyckoff, Crystal Structures, volume 1, 1963)."], "notes_on_the_results": {"notes": ["Relaxed InBr: space group Cmcm, 4 atoms in the primitive cell, 54.87 Å³ per atom, 2.95 g/cm³", "Neighbours: In has 5 Br (1 at 3.04 and 4 at 3.42 Å). Br has 5 In (1 at 3.04 and 4 at 3.42 Å).", "The strongest bonds, judged by their lengths, form layers, and the shortest contact between those is In–In at 6.55 Å.", "DFT ends in this structure from a learned potential's guess, which lay near the starting structure.", "Formation energy: −0.706 eV per atom, from tetragonal In (space group I4/mmm) and solid Br₂ (space group Cmce).", "Magnetism: no moments survive from a start with parallel spins.", "Band gap (revPBE): 2.57 eV, indirect, from the zone-boundary point k = (0.5, 0.5, 0) to a point near k = (0.46, 0, 0). At their nearest, the two edges' k-points lie 0.17 Å⁻¹ apart. The least direct gap is 2.59 eV, at a point near k = (0, 1, 0.48). Here k is in the reciprocal axes of the conventional cell."], "on_the_method": {"caveats": ["Its layers, chains or molecules are all but unbound in this functional, so its volume probably depends on where the relaxation stopped."]}}, "run_times": {"this_calculation": ["revPBE single point (4 atoms, 64 k-points, spin-polarised): 3 s on 4 vCPUs (AMD EPYC).", "revPBE relaxation, unconverged (4 atoms, 64 k-points, 30 steps): 32 s on 4 vCPUs (AMD EPYC).", "revPBE relaxation, 2 runs (4 atoms): 3 s (48 k-points, 2 steps) and 10 s (160 k-points, 4 steps) on 4 vCPUs (AMD EPYC).", "revPBE single point with band energies, 3 runs (4 atoms, 48 k-points): from 3 s (bands at 31 k-points) to 5 s (bands at 43 k-points) on 4 vCPUs, summing to 12 s.", "Together these used 4.0 vCPU-minutes."]}}